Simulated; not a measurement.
{"formula": "Cu3(OH)2F4", "space_group": "P2_1/c", "property": "orbital make-up of the electronic states", "method": {"name": "r²SCAN+U (U = 3 eV on Cu), with Löwdin's projections of the states", "program": "our DFT code", "known_error": "In our tests on eleven compounds of Cr to Ni, VASP's U, which acts on other orbitals than our DFT code's, gave the d states 1 to 9 points more of the valence edge, in one made the lowest empty state another band's, and moved the d states' centre up by up to 0.4 eV and the anion's p down by up to 0.6 in the five where those were compared, while another choice of orbitals often changes a share by 10 to 60% of itself."}, "notes": ["Our DFT code projects the states on free atoms' orbitals, made orthogonal by Löwdin's method, and our own script averages over energy, so counts and shares are approximate.", "A shell's centre is the mean energy of the middle 80% of its filled states, over all its element's atoms, and its marks are the means around their 10% and 90% points. Its count includes its share of the bonds, so a formally empty shell has one too.", "What a shell has below the lowest energy that is counted, as in the 2s bands of N, O and F, is left out, so its count can be short.", "Energies are from the valence-band top, and states are counted down to −12 eV. A shell may have gaps between its marks, so its centre is a mean and needn't be a level. Weight in a distant band can pull a mark far out, and the centre too.", "The U lowers the filled states of the shell that it acts on and raises the empty ones, so these figures depend on its size.", "The shares of the highest filled and the lowest empty state are means over any states that are degenerate with them. Those within 0.3 eV can differ, since a flatter band nearby can outweigh that state.", "The rest of the states lies in shells that aren't named, such as most elements' outer s, or in no orbital, as between the atoms. Most metals' empty p shells aren't projected on, so their neighbours' counts and shares take in part of that weight.", "The remaining notes are on the crystal's structure and ground state.", "In our tests on five chlorides and bromides, the gap in r²SCAN with a U was up to 1.5 eV too narrow. We have tested no fluoride, whose gap may be several eV too narrow.", "r²SCAN+U can choose the wrong magnetic order, or give one to a crystal that really has none."], "caution": "The crystal's structure or ground state is in some doubt; see the notes after the results.", "structure": {"cell": {"a": 5.489, "b": 4.775, "c": 9.849, "beta": 121.38}, "sites": [["Cu", "2a", 0, 0, 0], ["Cu", "4e", 0.335, 0.0423, 0.8245], ["O", "4e", 0.3327, 0.1736, 0.0143], ["H", "4e", 0.3335, 0.1291, 0.5427], ["F", "4e", 0.0378, 0.208, 0.1801], ["F", "4e", 0.3254, 0.6472, 0.1505]], "relaxed_in": "r²SCAN+U (U = 3 eV on Cu)", "starting_structure": "a measured one from the Crystallography Open Database"}, "values": {"filled_shells": {"Cu 3d": {"electrons_per_atom": 9.1, "centre_eV": -2.85, "lower_mark_eV": -5.3, "upper_mark_eV": -1.0}, "O 2p": {"electrons_per_atom": 5.1, "centre_eV": -3.73, "lower_mark_eV": -7.1, "upper_mark_eV": -0.8}, "H 1s": {"electrons_per_atom": 0.3, "centre_eV": -6.38, "lower_mark_eV": -7.4, "upper_mark_eV": -3.1}, "F 2p": {"electrons_per_atom": 5.7, "centre_eV": -3.14, "lower_mark_eV": -5.2, "upper_mark_eV": -1.1}}, "shares_within_0.3_eV_of_the_valence_band_top_percent": {"Cu 3d": 42, "F 2p": 30, "O 2p": 26, "the rest": 2}, "shares_within_0.3_eV_of_the_conduction_band_bottom_percent": {"Cu 3d": 79, "F 2p": 9, "O 2p": 6, "the rest": 6}, "shares_of_the_highest_filled_state_percent": {"Cu 3d": 39, "F 2p": 30, "O 2p": 30, "the rest": 2}, "shares_of_the_lowest_empty_state_percent": {"Cu 3d": 81, "F 2p": 8, "O 2p": 4, "the rest": 7}}, "ground_state": {"method": "r²SCAN+U", "program": "our DFT code", "energy_above_hull_meV_per_atom": 0, "magnetic_order": "antiferromagnetic", "kind_of_order_is_decided_in_this_method": false}, "notes_on_the_results": {"notes": ["The remaining notes are on the crystal's structure and ground state.", "The magnetic order is undecided, since the lowest states are too close to rank with confidence.", "The gap depends on the order: in r²SCAN+U and on the same k-points, another state, with a net moment of 1.0 μB per formula unit, has a gap that is 0.09 eV wider.", "The electrons with a U may settle in several states, and this is the lowest that a search found in this cell."]}, "run_times": {"this_property": ["Our DFT code, r²SCAN+U single point with density of states (22 atoms, 90 k-points, 840-point k-mesh for the density of states, spin-polarised): 2.4 min on 16 vCPUs (AMD EPYC)."]}}